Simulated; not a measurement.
{"film": "amorphous In–Zn oxide (In:Zn = 1:1)", "defect": "one H in an oxygen vacancy", "method": "Plane-wave PAW DFT in VASP 6.6.1, with the potentials In_d, Ga_d_GW, Zn, O and H, at 450 eV, in a periodic amorphous cell of about 72 metal atoms, made self-consistent at the one k-point (¼, ¼, ¼). Each run begins with a rough one in PBEsol, which in a charged cell gives a BRMIX warning, as it starts from neutral atoms. Every run is a single point at a structure that r²SCAN relaxed in our DFT code, in a cell that a learned potential had quenched. A defect's structure is a minimum from a search about one site. It needn't be the lowest there, nor its charge the stable one. The cell has one defect for about 100 O, and a uniform background cancels any charge. Its O are matched to the perfect film's by the least movement, which also names any vacant site, and a distance from the defect is from the nearest of that site and its H. r²SCAN and LAK are meta-GGAs, and HSE06 is a screened hybrid. A quadrupole coupling, as NMR sees it, is C_Q = eQV_zz/h, where V_zz is the largest principal value in size of the electric field gradient at the nucleus, with the atoms at rest and no spin. η is that tensor's asymmetry, from 0 to 1, and near 1 the sign of C_Q means little. Q is 2.85783 for ²H, −25.58 for ¹⁷O, 772 for ¹¹⁵In, 107 for ⁷¹Ga and 122 for ⁶⁷Zn, in mb (Pyykkö, Mol. Phys. 116, 1328, 2018), the last good to 8%. The cores are frozen, so their polarisation is left out. The atoms described are any H, any hydroxyl's O, the nearest metal to any H on metal and, where electrons are trapped, the nearby metal or pair of metals whose spheres gain most s electrons in r²SCAN. Beside an H, those must also match the metals that hold the electrons in our DFT code. If that leaves no O or no metal, the most changed one is added, which is that within 4 Å whose 1s level the defect moves most, up or down. In, Ga and Zn count as bonded to O within 2.65, 2.35 and 2.5 Å, and to H within 2.45, 2.2 and 2.25, and H to O within 1.3.", "film's_making": "The film is modelled by 7 cubic, periodic and stoichiometric cells of 162 atoms, with no surface and no hydrogen of their own. A learned potential cooled each from a melt, at 10 K/ps from 1,900 to 700 K, at no pressure. 5 more of this film's cells were dropped for beginning to crystallise. r²SCAN relaxed the cells to zero pressure, though a cube keeps a shear stress of about 1 GPa, and aged them: it put a vacancy (neutral, and +2) or a proton at each O, or a hydride beside each metal atom, relaxed, undid that and relaxed again, and kept any form that was over 0.04 eV lower with no O–O or metal–metal bond. A wider search can still find lower ones. A sputtered or ALD film isn't made so, and its structure may differ.", "known_errors": "Against PySCF's r²SCAN with all electrons in 11 small molecules, the gradients at In, Ga and Zn were on average 10 to 12% too small with the usual potentials, and 2 to 4% with semicore ones, which free the next s and p shells. With either they were about 4% too small at O, and 3% too large at H. In four cells of amorphous InGaZnO₄, semicore potentials raised In's by 10%, Ga's by 9% and Zn's by 4%. No value here is corrected for that. In five defects' cells with the usual potentials, a cutoff of 600 eV or four k-points moved an element's in r²SCAN by under 1% on average. No larger cell was tried, and no second code has repeated a film.", "lab_check": "Against seven measured couplings of Zn, Ga and O in crystalline oxides and hydroxides, r²SCAN's median miss was 20%, which misses our bar of 15%, LAK's 20% and HSE06's 18%. r²SCAN's were 20 to 26% too small at three Ga, 43% at the one Zn, and up to 17% too large at three O. With semicore potentials, which we tried afterwards, its median miss was 18%. We found none at In or H, or in a film.", "series": "Quadrupole couplings: single H atoms in oxygen vacancies in amorphous In–Zn oxide (In:Zn = 1:1)", "cell": {"name": "cell 6, site 82", "atoms_with_no_defect": "In36 Zn36 O90", "side_Å": 12.78, "film's_density_g/cm³": 6.32}, "charge": "−1", "hydrogen_is": "H on metal", "metals_about_the_vacant_site_in_the_perfect_film": "In3", "atoms_within_4_Å_of_the_defect_or_described_below,_by_their_numbers_in_this_cell,_xyz_in_Å": "the vacant site: 0.37 -0.38 -0.28; H 161: 0.00 0.00 0.00; In 1: -0.70 0.91 -1.57; In 33: 0.35 -0.70 1.92; In 28: 1.26 -1.74 -1.95; O 82: -0.06 1.33 2.48; Zn 51: -2.72 -0.39 0.64; O 100: -0.23 -0.67 -3.06; O 149: -1.65 -1.47 1.95; O 145: 1.37 -2.52 1.51; O 143: -1.25 2.67 -0.26; O 142: -2.77 0.30 -1.23; Zn 50: 0.70 -3.46 -0.07; O 160: 1.06 2.19 -1.93; Zn 71: -1.55 2.26 1.70; O 92: 2.51 -0.07 2.25; Zn 67: 3.19 -1.71 1.20; O 157: 3.35 -2.22 -0.63; O 144: 2.82 -0.48 -2.91; O 112: 2.33 2.72 0.55; O 89: -2.26 -2.61 -1.60; In 4: 0.75 3.66 -0.33; In 2: 2.97 1.54 -2.22; O 116: -3.28 1.38 1.31; In 15: 1.98 2.06 2.51", "about_this_form": ["In r²SCAN this form's highest filled level lies over the conduction edge or within 0.3 eV of it, so in a larger cell the band may take its electrons.", "Its H is bonded as at charge +1, and metals nearby trap the two further electrons. Except in Ga-rich films with no In, such forms nearly always lie over their site's form at +1 in HSE06, even with the Fermi level at the conduction edge."], "nuclei": [{"nucleus": "²H of atom 161", "is": "an H on metal", "neighbours_(and_how_many_O_each_metal_has)": "In at 1.95 Å (5 O), In at 2.07 Å (5 O); nearest O at 2.81 and 2.94 Å", "C_Q_MHz": {"r²SCAN": 0.05, "LAK": 0.052, "HSE06": 0.052}, "η": {"r²SCAN": 0.07, "LAK": 0.08, "HSE06": 0.08}}, {"nucleus": "¹⁷O of atom 157", "is": "the most changed O within 4 Å", "neighbours_(and_how_many_O_each_metal_has)": "Zn at 1.91 Å (4 O), In at 2.12 Å (5 O), In at 2.13 Å (6 O), In at 2.52 Å (4 O)", "from_the_defect_Å": 3.52, "in_the_perfect_film": "Zn at 1.95 Å (4 O), In at 2.17 Å (6 O), In at 2.18 Å (5 O), In at 2.21 Å (5 O)", "moved_from_there_Å": 0.29, "in_the_perfect_film_in_r²SCAN": {"C_Q_MHz": 1.85, "η": 0.84}, "C_Q_MHz": {"r²SCAN": -2.68, "LAK": -2.62, "HSE06": -2.85}, "η": {"r²SCAN": 0.65, "LAK": 0.63, "HSE06": 0.79}}, {"nucleus": "¹¹⁵In of atom 1", "is": "the nearest metal to an H on metal", "neighbours": "O at 2.13, 2.19, 2.20, 2.23 and 2.26 Å; H at 1.95 Å; nearest metal Zn at 3.07 Å", "from_the_defect_Å": 1.95, "in_the_perfect_film": "O at 2.12, 2.12, 2.20, 2.22, 2.24 and 2.30 Å; nearest metal Zn at 3.08 Å", "moved_from_there_Å": 0.05, "in_the_perfect_film_in_r²SCAN": {"C_Q_MHz": -163, "η": 0.58}, "C_Q_MHz": {"r²SCAN": -133, "LAK": -132, "HSE06": -136}, "η": {"r²SCAN": 0.62, "LAK": 0.62, "HSE06": 0.64}}, {"nucleus": "¹¹⁵In of atom 28", "is": "a metal with a share of the trapped electrons", "neighbours": "O at 2.14, 2.14, 2.22 and 2.52 Å; nearest metal Zn at 2.61 Å", "from_the_defect_Å": 2.33, "in_the_perfect_film": "O at 2.08, 2.12, 2.14, 2.15 and 2.18 Å; nearest metal In at 3.10 Å", "moved_from_there_Å": 0.43, "s_electrons_gained_in_r²SCAN": 0.18, "in_the_perfect_film_in_r²SCAN": {"C_Q_MHz": 284, "η": 0.43}, "C_Q_MHz": {"r²SCAN": -304, "LAK": -322, "HSE06": -330}, "η": {"r²SCAN": 0.67, "LAK": 0.62, "HSE06": 0.65}}], "other_atoms_within_4_Å": {"columns": "the atom (and its neighbours), its distance from the defect in Å, C_Q in MHz in the perfect film in r²SCAN, the same here in r²SCAN, LAK and HSE06, and η here in r²SCAN", "rows": ["In 33 (5 O and 1 H, was 6 O) 2.07 -77 -120 -120 -131 0.93", "O 82 (In2Zn2) 2.82 2.05 2.02 1.87 2.15 0.57", "Zn 51 (4 O) 2.82 21.5 21.7 22.2 22.1 0.73", "O 100 (In3Zn) 2.87 2.34 2.14 2.01 -2.21 0.90", "O 149 (InZn3) 2.94 1.61 1.56 1.53 1.59 0.90", "O 145 (InZn3) 2.96 -1.68 -1.44 -1.38 -1.54 0.25", "O 143 (In4Zn, was In3Zn) 2.96 -1.86 -1.54 -1.51 -1.61 0.54", "O 142 (In2Zn, was In3Zn) 3.04 1.40 1.63 1.57 1.70 0.40", "Zn 50 (3 O, was 4 O) 3.10 34.5 12.4 12.5 12.6 0.12", "O 160 (In4) 3.10 -4.52 -4.15 -3.91 -4.36 0.79", "Zn 71 (4 O) 3.23 21.0 18.3 18.7 18.4 0.60", "O 92 (In3Zn2) 3.32 1.24 1.19 1.02 1.28 0.17", "Zn 67 (4 O) 3.44 30.4 35.4 36.1 35.8 0.32", "O 144 (In4) 3.60 2.31 2.52 2.28 2.70 0.44", "O 112 (In2Zn) 3.62 4.01 3.58 3.35 3.76 0.59", "O 89 (In2Zn) 3.69 5.09 4.94 4.64 5.17 0.15", "In 4 (6 O, was 5 O) 3.76 -326 -347 -344 -367 0.56", "In 2 (4 O) 3.77 -319 -318 -313 -338 0.57", "O 116 (In2Zn2) 3.79 -1.49 -1.59 -1.45 -1.74 0.23", "In 15 (6 O) 3.80 -63 -76 -74 -80 0.72"]}, "run_times": ["r²SCAN ground state, with core levels and field gradients, in VASP, 2 runs (162 atoms): 517 to 522 s each on 16 vCPUs (Intel Xeon).", "LAK ground state, with core levels and field gradients, in VASP (162 atoms): 605 s on 16 vCPUs (Intel Xeon).", "HSE06 ground state, with core levels and field gradients, in VASP (162 atoms): 2,445 s on 16 vCPUs (AMD EPYC)."]}